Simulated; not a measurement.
{"formula": "MgNiP", "space_group": "Pnma", "property": "Bader charges", "method": {"name": "r²SCAN, with Bader's analysis of the density", "program": "our DFT code", "known_error": "In our tests on over 100 crystals, our DFT code's and VASP's mean charges of an element differed by 0.01 e in the median, and by about 0.3 e at most, in perchlorates, where our DFT code's match a calculation with all the electrons."}, "notes": ["A Bader charge is not an oxidation state: in a salt it's usually smaller, and in an alloy it also counts how the atoms share the space.", "Our own script averages the atoms' charges, and gives any maximum of the density on a bond between two like atoms of a non-metal or metalloid to those atoms.", "Electrons between the atoms, as in an electride, count as an atom's unless the density has a maximum there."], "structure": {"cell": {"a": 6.248, "b": 3.812, "c": 6.766}, "sites": [["Mg", "4c", 0.0096, 0.25, 0.1854], ["Ni", "4c", 0.1549, 0.25, 0.5662], ["P", "4c", 0.2849, 0.25, 0.8878]], "relaxed_in": "r²SCAN", "starting_structure": "a calculated one from the Open Quantum Materials Database"}, "values": {"mean_charges_e": {"Mg": 1.66, "Ni": -0.25, "P": -1.4}, "mean_basin_volumes_Å3": {"Mg": 5.4, "Ni": 13.6, "P": 21.3}}, "ground_state": {"method": "r²SCAN", "program": "our DFT code", "energy_above_hull_meV_per_atom": 23, "magnetic_order": "none"}, "run_times": {"this_property": ["Our DFT code, r²SCAN single point with Bader charges (12 atoms, 540 k-points): 38 s on 4 vCPUs (AMD EPYC)."]}}